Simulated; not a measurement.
{"formula": "Na2Mg(CO3)2", "space_group": "R-3", "property": "relaxed structure and ground state", "method": {"name": "B3LYP", "program": "dft", "in_general": "The crystal is relaxed with density functional theory in a plane-wave PAW code, using B3LYP, a hybrid functional that was fitted to molecules, with a fifth of exact exchange, with spin. DFT starts from a learned potential's guess (PET-MAD or PET-OMat) where that lies near the starting structure, and from the starting structure too where the guess goes far. A few collinear magnetic orders are tried wherever a moment survives, and the relaxation keeps the starting symmetry unless such an order lowers it. All this is at 0 K, for perfectly ordered crystals, without zero-point energy, spin–orbit coupling, a Hubbard U or long-range dispersion forces. Here r²SCAN relaxes each crystal first and searches its magnetic orders. B3LYP then relaxes it again on a coarser k-mesh, and its energy is corrected to the usual mesh by the change that r²SCAN shows between the two. In HSE06, where we tested it, that leaves an error of about 2 meV per atom in an insulator, and up to 20 in a metal. Where both functionals give a crystal no moments and a gap of over 0.15 eV, and r²SCAN shows that the coarser mesh displaces its structure, that is corrected in the same way."}, "structure": {"cell": {"a": 4.951, "c": 16.599}, "sites": [["Na", "6c", 0, 0, 0.1991], ["Mg", "3a", 0, 0, 0], ["C", "6c", 0, 0, 0.409], ["O", "18f", 0.0451, 0.4516, 0.2564]], "relaxed_in": "B3LYP", "starting_structure": "a measured one from the Crystallography Open Database", "before_relaxation": {"space_group": "R-3", "cell": {"a": 4.942, "c": 16.406}, "sites": [["Na", "6c", 0, 0, 0.196], ["Mg", "3a", 0, 0, 0], ["C", "6c", 0, 0, 0.41], ["O", "18f", 0.0403, 0.4657, 0.2567]]}}, "values": {"volume_Å3_per_atom": 10.68, "density_g_per_cm3": 2.69, "formation_energy_eV_per_atom": -2.035, "band_gap_eV": 6.82, "least_direct_gap_eV": 6.93, "magnetic_order": "none"}, "measured": ["Measured at an unlisted temperature: a = 4.942 Å and c = 16.406 Å (American Mineralogist 58, 211, 1973; COD 9000298). The relaxed volume is 1.6% larger. In the measured cell, the relaxed fractional coordinates put every atom within 0.09 Å of its measured place."], "notes_on_the_results": {"notes": ["Relaxed Na₂Mg(CO₃)₂: space group R-3, 11 atoms in the primitive cell, 10.68 Å³ per atom, 2.69 g/cm³", "Neighbours: Na has 6 O (3 at 2.34 and 3 at 2.62 Å) [3 more O at 2.99 Å]. Mg has 6 O at 2.09 Å [MgO₆ octahedron, angles 87 to 93°]. C has 3 O at 1.29 Å. O has 1 C at 1.29 Å, 1 Mg at 2.09 Å and 2 Na at 2.34 and 2.62 Å. The shortest Na–Na distance is 3.05 Å and Na–Mg 3.30 Å.", "Formation energy: −2.035 eV per atom, from bcc Na (space group Im-3m), hcp Mg (space group P6_3/mmc), graphite (space group P6_3/mmc) and O₂ molecules.", "Magnetism: no moments.", "r²SCAN had relaxed the crystal to 10.36 Å³ per atom.", "Band gap (B3LYP): 6.82 eV, indirect, from the zone-boundary point k = (0.5, 0, 0.5) to Γ. The least direct gap is 6.93 eV, at Γ. On this structure r²SCAN's gap is 5.29 eV, and its least direct gap is 5.39 eV. Here k is in the reciprocal axes of the conventional cell."]}, "run_times": {"this_calculation": ["r²SCAN single point, 4 runs (11 atoms): from 5 s (25 k-points) to 11 s (400 k-points) on 4 vCPUs, summing to 34 s.", "r²SCAN relaxation (11 atoms, 98 k-points, 6 steps): 10 s on 4 vCPUs (AMD EPYC).", "B3LYP relaxation (11 atoms, 25 k-points, 7 steps): 12 s on 16 vCPUs (AMD EPYC).", "r²SCAN single point with band energies, 2 runs (11 atoms, 81 k-points): 3 s (bands at 31 k-points) and 11 s (bands at 138 k-points) on 4 vCPUs.", "B3LYP single point with band energies (11 atoms, 50 k-points, bands at 1 k-point): 26 s on 16 vCPUs (AMD EPYC).", "Together these used 14 vCPU-minutes."]}}